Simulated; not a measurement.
{"formula": "Sr3BiP", "space_group": "P2_1/c", "property": "orbital make-up of the electronic states", "method": {"name": "r²SCAN+rVV10, with Löwdin's projections of the states", "program": "our DFT code", "known_error": "In our tests on 61 crystals, our DFT code and VASP agreed within 0.05 eV on a centre and 1 point on a share nine times in ten, but another choice of orbitals often changes a share by 10 to 60% of itself, and typically moves a centre by 0.1 eV, or by 0.3 for an early metal's d and 0.7 for a metal's p."}, "notes": ["Our DFT code projects the states on free atoms' orbitals, made orthogonal by Löwdin's method, and our own script averages over energy, so counts and shares are approximate.", "A shell's centre is the mean energy of the middle 80% of its filled states, over all its element's atoms, and its marks are the means around their 10% and 90% points. Its count includes its share of the bonds, so a formally empty shell has one too.", "Energies are from the valence-band top, and states are counted down to −17 eV. A shell may have gaps between its marks, so its centre is a mean and needn't be a level. Weight in a distant band can pull a mark far out, and the centre too.", "The shares of the highest filled and the lowest empty state are means over any states that are degenerate with them. Those within 0.3 eV can differ, since a flatter band nearby can outweigh that state.", "The empty d shell of Sr is projected on for the shares, and not for the counts.", "The d shell of Sr is wide enough to take in part of the neighbours' states, so its weight in the filled states can be too high.", "These states are calculated without spin–orbit coupling, which would split Bi 6p.", "The remaining notes are on the crystal's structure and ground state.", "Without spin–orbit coupling, the gap in r²SCAN+rVV10 of a compound of Pb, Bi or Po can be far wider than the real one, as it is in PbTe and Bi₂Te₃.", "With spin–orbit coupling a gap in r²SCAN+rVV10 is usually too narrow, so it needn't be nearer the real one than the gap without."], "caution": "Some of these results are doubtful; see the notes after them.", "values": {"filled_shells": {"Bi 6s": {"electrons_per_atom": 1.8, "centre_eV": -9.75, "lower_mark_eV": -9.9, "upper_mark_eV": -9.5}, "Bi 6p": {"electrons_per_atom": 4.9, "centre_eV": -1.17, "lower_mark_eV": -2.2, "upper_mark_eV": -0.3}, "P 3p": {"electrons_per_atom": 4.9, "centre_eV": -1.12, "lower_mark_eV": -2.1, "upper_mark_eV": -0.4}}, "shares_within_0.3_eV_of_the_valence_band_top_percent": {"Bi 6p": 36, "P 3p": 35, "Sr 4d": 25, "the rest": 4}, "shares_within_0.3_eV_of_the_conduction_band_bottom_percent": {"Sr 4d": 34, "Bi 6p": 10, "Bi 6s": 10, "P 3p": 4, "the rest": 42}, "shares_of_the_highest_filled_state_percent": {"Bi 6p": 39, "P 3p": 32, "Sr 4d": 26, "the rest": 3}, "shares_of_the_lowest_empty_state_percent": {"Sr 4d": 26, "Bi 6s": 14, "Bi 6p": 7, "P 3p": 2, "the rest": 52}}, "structure": {"cell": {"a": 9.275, "b": 8.483, "c": 8.976, "beta": 99.44}, "sites": [["Sr", "4e", 0.0485, 0.0004, 0.2171], ["Sr", "4e", 0.2571, 0.6123, 0.078], ["Sr", "4e", 0.3673, 0.2044, 0.9795], ["Bi", "4e", 0.4104, 0.5657, 0.7637], ["P", "4e", 0.0597, 0.2178, 0.5089]], "relaxed_in": "r²SCAN+rVV10", "starting_structure": "a calculated one from the Alexandria database"}, "ground_state": {"method": "r²SCAN+rVV10", "program": "our DFT code", "energy_above_hull_meV_per_atom": 62, "magnetic_order": "none"}, "notes_on_the_results": {"notes": ["The rest of the states lies in shells that aren't named, such as most elements' outer s, or in no orbital, as between the atoms. At the conduction-band bottom it is so large that the named shells are a poor description. Most metals' empty p shells aren't projected on, so their neighbours' counts and shares take in part of that weight.", "The remaining notes are on the crystal's structure and ground state.", "The crystal lies 62 meV per atom above another structure of this formula, one built by analogy with a form of Ca₃BiP, in space group Pnma."]}, "run_times": {"this_property": ["Our DFT code, r²SCAN+rVV10 single point with density of states, 2 runs (20 atoms, 4×4×4 k-mesh, 294-point k-mesh for the density of states): 67 s to 2.2 min each on 16 vCPUs.", "Of these, the runs added for the analysis of the shells (methods run: r²SCAN+rVV10) used 35 vCPU-minutes.", "Of these, the runs added for the analysis of the band edges (methods run: r²SCAN+rVV10) used 18 vCPU-minutes.", "A calculation may also rest on runs that weren't added for it."]}}